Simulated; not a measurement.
{"molecule": "ZrCp2Cl2", "what": "How dichlorobis(cyclopentadienyl)zirconium ionises, takes up an electron and breaks into ions, in the gas", "formula": "C10H10Cl2Zr", "ligands": {"Cp": "cyclopentadienyl"}, "about": "Each species is calculated as one molecule in vacuum, in its lowest form found. Molecules are chosen to fill series, and some have never been made.", "series": ["The ions of MCp2Cl2, in the gas", "The ions of ZrCl2X2, in the gas", "The ions of ZrCpₙCl2, in the gas", "The ions of ZrCp₄₋ₙClₙ, in the gas", "The ions of ZrCp2Clₙ, in the gas", "Ions by the loss of Cp from MCp2Cl2, in the gas", "Ions by the loss of X from ZrCl2X2, in the gas", "Ions by the loss of Cp from ZrCp2Clₙ, in the gas", "Ions by the loss of Cl from MCp2Cl2, in the gas", "Ions by the loss of Cl from ZrCl2X2, in the gas", "Ions by the loss of Cl from ZrCpₙCl2, in the gas", "Ions by the loss of Cl from ZrCp₄₋ₙClₙ, in the gas"], "method": {"program": "PySCF 2.15.1, with density fitting. Our own code converges most of its orbitals, by direct minimisation, moves the atoms, and does some of its sums in a faster order.", "structures": "Relaxed in ωB97X-D3(BJ) and def2-TZVP (def2-SVP on C and H past 12 atoms), with core potentials beyond Kr, and with diffuse s and p functions for an anion. Differences of its forces gave the harmonic vibrations. Hirshfeld's charges and spins rest on spherical, spin-restricted Hartree–Fock atoms in their ground configurations, with fractional fillings.", "search": "A neutral's shapes, conformers and spins were searched with the learned potential OrbMol-v2, and then with DFT. Each ion was relaxed in its likely spins, first in def2-SVP, from the neutral's structure, from forms that the potential proposed and, with up to 8 atoms, from stretched and bent ones. It's the lowest form that any start reached, even if its bonds changed. Other isomers weren't searched for, and may lie lower.", "energies": "Differences of single points on those structures, with all electrons and scalar relativity (X2C), in x2c-TZVPPall with diffuse s, p and d functions (on H, x2c-TZVPall with a diffuse s). Each electronic state is the lowest found in ωB97X-D3(BJ), and the other methods start from it. Open shells are unrestricted, and so is a singlet where that was found to lower it. The main method is ωB97M-V, whose VV10 term is added after convergence, and B2GP-PLYP is a double hybrid. Each species has the spin that is lowest in ωB97M-V, unless all three other functionals put another lower. PBE0, and r²SCAN more so, tend to spread a hole or an extra electron too widely, which makes such ions too stable. An anion counts only if it holds its electron, in ωB97M-V and at its own structure, since the energy of one that doesn't depends on the basis.", "shared_terms": "Every method's value includes the same spin–orbit shift, from two-component X2C with Boettger's screening, in a split-valence basis, with 30% exact and 70% non-collinear Slater exchange, whose spin part is scaled where a transition metal's spin would otherwise change. In tests that scaling itself lowered a state by up to 0.14 eV (2% of an ionisation energy), and which states had it isn't recorded. The shift can also miss much of a degenerate level's lowering, which matters most in small radicals of heavy metals. Adiabatic values and thresholds are for 0 K, with the same unscaled zero-point energies. Vertical ones have none. An affinity is positive where the anion lies below the neutral.", "neutrals_whose_search_was_refined_in_PBE0-D3(BJ)_in_dft": ["ZrCp2Cl2", "ZrCpCl2", "Cp", "ZrCp2Cl"]}, "checks_against_measurements": ["On 24 measured vertical ionisation energies of transition metals' compounds (d⁰ and d¹⁰ halides and oxides, metallocenes and two carbonyls), ωB97M-V is off by a mean of 0.22 eV (2.3%), which passes the limit of 5% that was set beforehand, as do its trends. It had no case like this one, so this counts as unchecked.", "On 23 measured adiabatic ionisation energies of transition metals' compounds (small oxides, carbonyls, Cp compounds and three monofluorides), ωB97M-V is off by a mean of 0.22 eV (2.9%), which passes the limit of 5% that was set beforehand, as do its trends. It had no case like this one, so this counts as unchecked.", "On 36 measured adiabatic electron affinities of transition metals' compounds (mostly oxides and carbonyls, with only two halides), ωB97M-V is off by a mean of 0.20 eV (9.8%), which passes the limit of 12% that was set beforehand, as do its trends. It had no case like this one, so this counts as unchecked.", "On 14 measured vertical detachment energies (two thirds of them of metal halides' closed-shell anions), ωB97M-V is off by a mean of 0.13 eV (2.7%), but that is too few to judge. It gave no value for 1 more. Its mean signed error is -2.0%, and its largest is 0.22 eV. Its differences between related molecules are 17% off, and 5 of the 5 that are clearly not zero have the right sign. The other methods' mean errors are PBE0-D3(BJ) 11.1% on 14, r²SCAN-D4 15.0% on 14, B2GP-PLYP-D3(BJ) 5.4% on 14, CCSD(T) 1.2% on 14.", "On 16 measured thresholds of dissociative ionisation (of halomethanes, three hydrides and three carbonyls), ωB97M-V is off by a mean of 0.25 eV (2.1%), which passes the limit of 3% that was set beforehand, as do its trends. It had no case like this one, so this counts as unchecked.", "Vertical affinities and the other thresholds have no check of their own."], "check_of_the_search": "120 of these molecules, of up to 25 atoms, were drawn at random and calculated again from other starts, with twice the search. Of 63 main-group ones, 59 kept their ionisation energies and adiabatic affinity within 0.05 eV (about 0.5% of an ionisation energy), and in 1 a value changed by over 0.2 eV or only one search found the ion. Of 57 with a transition metal, 54 kept their ionisation energies and adiabatic affinity within 0.05 eV (about 0.5% of an ionisation energy), and in none a value changed by over 0.2 eV or only one search found the ion.", "check_in_a_second_code": "Psi4 1.11 repeated ωB97M-V's single points for 56 small molecules drawn at random, from its own first guess and with no search for the electronic state. Of 99 adiabatic ionisation energies and affinities, 88 agree within 0.02 eV (about 0.2% of an ionisation energy, or 1% of an affinity), and 9 differ by over 0.1 eV. In 8 of those Psi4's total energies are the higher, as they would be if it stopped in a higher state. The median difference is 0.3 meV. ", "doubts": ["Some of these results are doubtful; see the notes after them."], "ionisation": {"vertical_ionisation_energy": {"eV": {"ωB97M-V": 8.77, "PBE0-D3(BJ)": 8.43, "r²SCAN-D4": 8.24, "B2GP-PLYP-D3(BJ)": 8.58}, "agreement": "They agree on its sign, and span 0.53 eV (6% of ωB97M-V's).", "of_which_eV": {"spin–orbit": 0.0}}, "adiabatic_ionisation_energy": {"eV": {"ωB97M-V": 8.46, "PBE0-D3(BJ)": 8.19, "r²SCAN-D4": 8.03, "B2GP-PLYP-D3(BJ)": 8.35}, "agreement": "They agree on its sign, and span 0.43 eV (5% of ωB97M-V's).", "of_which_eV": {"zero-point": -0.06, "spin–orbit": 0.0}}, "the_ion's_relaxation_from_the_neutral's_structure_in_ωB97M-V_eV": -0.26, "the_orbital_that_is_emptied_in_ωB97M-V": {"percent_on": {"C 2p": 72, "Cl 3p": 20, "Zr 4d": 6}, "rms_radius_Å": 2.6, "without_that_electron_it_is_a": "doublet"}}, "attachment": {"vertical_electron_affinity": {"eV": {"ωB97M-V": 0.49, "PBE0-D3(BJ)": 0.48, "r²SCAN-D4": 0.47, "B2GP-PLYP-D3(BJ)": 0.35}, "agreement": "They agree on its sign, and span 0.14 eV (29% of ωB97M-V's).", "of_which_eV": {"spin–orbit": 0.0}}, "adiabatic_electron_affinity": {"eV": {"ωB97M-V": 0.97, "PBE0-D3(BJ)": 0.92, "r²SCAN-D4": 0.95, "B2GP-PLYP-D3(BJ)": 0.81}, "agreement": "They agree on its sign, and span 0.16 eV (16% of ωB97M-V's).", "of_which_eV": {"zero-point": 0.08, "spin–orbit": 0.0}}, "anion's_vertical_detachment_energy": {"eV": {"ωB97M-V": 1.19, "PBE0-D3(BJ)": 1.16, "r²SCAN-D4": 1.15, "B2GP-PLYP-D3(BJ)": 1.05}, "agreement": "They agree on its sign, and span 0.14 eV (12% of ωB97M-V's).", "of_which_eV": {"spin–orbit": 0.0}}, "the_ion's_relaxation_from_the_neutral's_structure_in_ωB97M-V_eV": -0.4, "the_extra_electron's_orbital_in_the_relaxed_anion_in_ωB97M-V": {"percent_on": {"Zr 4d": 64, "C 2p": 17, "Cl 3p": 11, "beyond the free atoms' filled and partly filled shells": 6}, "rms_radius_Å": 1.9, "without_that_electron_it_is_a": "singlet"}}, "breaking": {"a_threshold_is": "The least energy that an electron has to bring, for two parts at rest in their lowest forms. An ion can appear later than that, since no barrier or rate of breaking is calculated, and attachment happens only at the molecule's resonances, which aren't calculated either. A negative threshold means that the step gives out energy. To break a bond into neutrals or an ion pair, an electron usually has to excite the molecule first, which can take several eV more than the energy given. Only the breaks that are listed were calculated, and another, such as one within a ligand or the loss of H2 or HX, may need less.", "breaks": [{"parts": [{"species": "ZrCpCl2", "name": "dichloro(cyclopentadienyl)zirconium", "spins": {"ZrCpCl2": "doublet", "ZrCpCl2⁺": "singlet", "ZrCpCl2⁻": "triplet"}, "in_ωB97M-V_eV": {"adiabatic ionisation energy": 6.91, "adiabatic electron affinity": 0.92}}, {"species": "Cp", "name": "cyclopentadienyl radical", "spins": {"Cp": "doublet", "Cp⁺": "triplet", "Cp⁻": "singlet"}, "in_ωB97M-V_eV": {"adiabatic ionisation energy": 8.32, "adiabatic electron affinity": 1.78}}], "thresholds": [{"bond dissociation energy at 0 K": "ZrCp2Cl2 → ZrCpCl2 + Cp", "eV": {"ωB97M-V": 3.75, "PBE0-D3(BJ)": 3.67, "r²SCAN-D4": 3.54, "B2GP-PLYP-D3(BJ)": 3.99}, "agreement": "They agree on its sign, and span 0.45 eV (12% of ωB97M-V's).", "of_which_eV": {"zero-point": -0.23, "spin–orbit": 0.0}}, {"dissociative ionisation": "e⁻ + ZrCp2Cl2 → ZrCpCl2⁺ + Cp + 2 e⁻", "eV": {"ωB97M-V": 10.67, "PBE0-D3(BJ)": 10.53, "r²SCAN-D4": 10.43, "B2GP-PLYP-D3(BJ)": 10.84}, "agreement": "They agree on its sign, and span 0.41 eV (4% of ωB97M-V's).", "of_which_eV": {"zero-point": -0.22, "spin–orbit": 0.0}, "dissociation_energy_of_ZrCp2Cl2⁺_into_these_in_ωB97M-V_eV": 2.2}, {"dissociative ionisation": "e⁻ + ZrCp2Cl2 → ZrCpCl2 + Cp⁺ + 2 e⁻", "eV": {"ωB97M-V": 12.07, "PBE0-D3(BJ)": 11.91, "r²SCAN-D4": 11.73, "B2GP-PLYP-D3(BJ)": 12.17}, "agreement": "They agree on its sign, and span 0.44 eV (4% of ωB97M-V's).", "of_which_eV": {"zero-point": -0.15, "spin–orbit": 0.0}, "dissociation_energy_of_ZrCp2Cl2⁺_into_these_in_ωB97M-V_eV": 3.61}, {"dissociative attachment": "e⁻ + ZrCp2Cl2 → ZrCpCl2⁻ + Cp", "eV": {"ωB97M-V": 2.83, "PBE0-D3(BJ)": 2.7, "r²SCAN-D4": 2.55, "B2GP-PLYP-D3(BJ)": 3.13}, "agreement": "They agree on its sign, and span 0.58 eV (20% of ωB97M-V's).", "of_which_eV": {"zero-point": -0.29, "spin–orbit": 0.0}, "dissociation_energy_of_ZrCp2Cl2⁻_into_these_in_ωB97M-V_eV": 3.8}, {"dissociative attachment": "e⁻ + ZrCp2Cl2 → ZrCpCl2 + Cp⁻", "eV": {"ωB97M-V": 1.97, "PBE0-D3(BJ)": 1.93, "r²SCAN-D4": 1.85, "B2GP-PLYP-D3(BJ)": 2.15}, "agreement": "They agree on its sign, and span 0.30 eV (15% of ωB97M-V's).", "of_which_eV": {"zero-point": -0.23, "spin–orbit": 0.0}, "dissociation_energy_of_ZrCp2Cl2⁻_into_these_in_ωB97M-V_eV": 2.94}, {"ion pair": "e⁻ + ZrCp2Cl2 → ZrCpCl2⁺ + Cp⁻ + e⁻", "eV": {"ωB97M-V": 8.88, "PBE0-D3(BJ)": 8.8, "r²SCAN-D4": 8.74, "B2GP-PLYP-D3(BJ)": 9.0}, "agreement": "They agree on its sign, and span 0.26 eV (3% of ωB97M-V's).", "of_which_eV": {"zero-point": -0.21, "spin–orbit": 0.0}}]}, {"parts": [{"species": "ZrCp2Cl", "name": "chlorobis(cyclopentadienyl)zirconium", "spins": {"ZrCp2Cl": "doublet", "ZrCp2Cl⁺": "singlet", "ZrCp2Cl⁻": "singlet"}, "in_ωB97M-V_eV": {"adiabatic ionisation energy": 6.11, "adiabatic electron affinity": 0.48}}, {"species": "Cl", "name": "chlorine atom", "spins": {"Cl": "doublet", "Cl⁺": "triplet", "Cl⁻": "singlet"}, "in_ωB97M-V_eV": {"adiabatic ionisation energy": 12.99, "adiabatic electron affinity": 3.59}}], "thresholds": [{"bond dissociation energy at 0 K": "ZrCp2Cl2 → ZrCp2Cl + Cl", "eV": {"ωB97M-V": 4.37, "PBE0-D3(BJ)": 4.32, "r²SCAN-D4": 4.37, "B2GP-PLYP-D3(BJ)": 4.46}, "agreement": "They agree on its sign, and span 0.14 eV (3% of ωB97M-V's).", "of_which_eV": {"zero-point": -0.08, "spin–orbit": -0.04}}, {"dissociative ionisation": "e⁻ + ZrCp2Cl2 → ZrCp2Cl⁺ + Cl + 2 e⁻", "eV": {"ωB97M-V": 10.47, "PBE0-D3(BJ)": 10.4, "r²SCAN-D4": 10.52, "B2GP-PLYP-D3(BJ)": 10.5}, "agreement": "They agree on its sign, and span 0.12 eV (1% of ωB97M-V's).", "of_which_eV": {"zero-point": -0.05, "spin–orbit": -0.04}, "dissociation_energy_of_ZrCp2Cl2⁺_into_these_in_ωB97M-V_eV": 2.01}, {"dissociative ionisation": "e⁻ + ZrCp2Cl2 → ZrCp2Cl + Cl⁺ + 2 e⁻", "eV": {"ωB97M-V": 17.35, "PBE0-D3(BJ)": 17.29, "r²SCAN-D4": 17.4, "B2GP-PLYP-D3(BJ)": 17.35}, "agreement": "They agree on its sign, and span 0.11 eV (1% of ωB97M-V's).", "of_which_eV": {"zero-point": -0.08, "spin–orbit": -0.01}, "dissociation_energy_of_ZrCp2Cl2⁺_into_these_in_ωB97M-V_eV": 8.89}, {"dissociative attachment": "e⁻ + ZrCp2Cl2 → ZrCp2Cl⁻ + Cl", "eV": {"ωB97M-V": 3.88, "PBE0-D3(BJ)": 3.87, "r²SCAN-D4": 3.89, "B2GP-PLYP-D3(BJ)": 3.91}, "agreement": "They agree on its sign, and span 0.04 eV (1% of ωB97M-V's).", "of_which_eV": {"zero-point": -0.17, "spin–orbit": -0.04}, "dissociation_energy_of_ZrCp2Cl2⁻_into_these_in_ωB97M-V_eV": 4.86}, {"dissociative attachment": "e⁻ + ZrCp2Cl2 → ZrCp2Cl + Cl⁻", "eV": {"ωB97M-V": 0.78, "PBE0-D3(BJ)": 0.8, "r²SCAN-D4": 0.8, "B2GP-PLYP-D3(BJ)": 0.95}, "agreement": "They agree on its sign, and span 0.17 eV (22% of ωB97M-V's).", "of_which_eV": {"zero-point": -0.08, "spin–orbit": 0.0}, "dissociation_energy_of_ZrCp2Cl2⁻_into_these_in_ωB97M-V_eV": 1.75}, {"ion pair": "e⁻ + ZrCp2Cl2 → ZrCp2Cl⁺ + Cl⁻ + e⁻", "eV": {"ωB97M-V": 6.89, "PBE0-D3(BJ)": 6.88, "r²SCAN-D4": 6.95, "B2GP-PLYP-D3(BJ)": 6.99}, "agreement": "They agree on its sign, and span 0.11 eV (2% of ωB97M-V's).", "of_which_eV": {"zero-point": -0.05, "spin–orbit": 0.0}}]}], "notes": ["In ωB97M-V the lowest dissociative ionisation here is e⁻ + ZrCp2Cl2 → ZrCp2Cl⁺ + Cl + 2 e⁻, at 10.47 eV. Another is lower in r²SCAN-D4.", "In ωB97M-V the lowest dissociative attachment here is e⁻ + ZrCp2Cl2 → ZrCp2Cl + Cl⁻, at 0.78 eV. It's the lowest in the other methods too."]}, "structures": [{"species": "ZrCp2Cl2", "spin": "singlet", "in_ωB97X-D3(BJ)": {"parts": [{"part": "Zr", "count": 1, "Hirshfeld_charge_e": 0.47}, {"part": "Cp", "count": 2, "distances_Å": {"Zr–C": [2.481, 2.491, 2.501, 2.51, 2.522]}, "Hirshfeld_charge_e": 0.03}, {"part": "Cl", "count": 2, "distances_Å": {"Zr–Cl": 2.412}, "Hirshfeld_charge_e": -0.27}], "angles_degrees": {"Cl–Zr–Cl": [100], "Cl–Zr–Cp": [105, 107], "Cp–Zr–Cp": [129]}, "zero_point_energy_eV": 4.744, "atoms_Å": "Zr 0.000 0.000 0.000; C -2.311 0.320 -0.901; C -2.133 -1.067 -0.719; C -1.123 -1.504 -1.623; C -0.714 -0.384 -2.388; C -1.424 0.746 -1.928; H -2.982 0.964 -0.334; H -2.672 -1.694 -0.009; H -0.754 -2.523 -1.736; H 0.058 -0.384 -3.155; H -1.293 1.771 -2.272; C 1.543 -0.554 1.901; C 0.305 -0.225 2.493; C -0.652 -1.184 2.080; C 0.017 -2.144 1.267; C 1.367 -1.750 1.151; H 2.464 0.023 1.973; H 0.105 0.650 3.108; H -1.703 -1.201 2.366; H -0.433 -3.026 0.814; H 2.135 -2.250 0.562; Cl 2.076 0.308 -1.189; Cl -0.373 2.261 0.749"}}, {"species": "ZrCp2Cl2⁺", "spin": "doublet", "⟨S²⟩_in_ωB97M-V": 0.77, "starts_relaxed": {"by the learned potential": 28, "by DFT": 3}, "in_ωB97X-D3(BJ)": {"parts": [{"part": "Zr", "count": 1, "Hirshfeld_charge_e": 0.49, "Hirshfeld_spin": 0.01}, {"part": "Cp", "count": 1, "distances_Å": {"Zr–C": [2.543, 2.552, 2.553, 2.583, 2.596]}, "Hirshfeld_charge_e": 0.47, "Hirshfeld_spin": 0.58}, {"part": "Cp", "count": 1, "distances_Å": {"Zr–C": [2.478, 2.494, 2.504, 2.52, 2.54]}, "Hirshfeld_charge_e": 0.35, "Hirshfeld_spin": 0.32}, {"part": "Cl", "count": 2, "distances_Å": {"Zr–Cl": 2.34}, "Hirshfeld_charge_e": -0.16, "Hirshfeld_spin": 0.04}], "angles_degrees": {"Cl–Zr–Cl": [100], "Cl–Zr–Cp": [107, 108, 110, 111], "Cp–Zr–Cp": [119]}, "zero_point_energy_eV": 4.687, "atoms_Å": "Zr 0.000 0.000 0.000; C -2.375 0.118 -0.926; C -2.167 -1.246 -0.700; C -1.106 -1.703 -1.597; C -0.707 -0.623 -2.372; C -1.505 0.519 -1.983; H -3.097 0.759 -0.421; H -2.745 -1.882 -0.029; H -0.748 -2.728 -1.689; H 0.050 -0.627 -3.156; H -1.446 1.517 -2.422; C 1.485 -0.806 1.813; C 0.263 -0.399 2.448; C -0.751 -1.277 2.039; C -0.162 -2.253 1.162; C 1.212 -1.942 1.015; H 2.455 -0.318 1.922; H 0.150 0.447 3.126; H -1.789 -1.253 2.370; H -0.662 -3.134 0.762; H 1.937 -2.485 0.408; Cl 1.990 0.441 -1.149; Cl -0.542 2.149 0.750"}}, {"species": "ZrCp2Cl2⁻", "spin": "doublet", "⟨S²⟩_in_ωB97M-V": 0.75, "starts_relaxed": {"by the learned potential": 28, "by DFT": 2}, "in_ωB97X-D3(BJ)": {"parts": [{"part": "Zr", "count": 1, "Hirshfeld_charge_e": 0.36, "Hirshfeld_spin": 0.63}, {"part": "Cp", "count": 1, "distances_Å": {"Zr–C": [2.46, 2.462, 2.512, 2.515, 2.554]}, "Hirshfeld_charge_e": -0.29, "Hirshfeld_spin": 0.14}, {"part": "Cp", "count": 1, "distances_Å": {"Zr–C": [2.463, 2.474, 2.501, 2.525, 2.552]}, "Hirshfeld_charge_e": -0.29, "Hirshfeld_spin": 0.13}, {"part": "Cl", "count": 2, "distances_Å": {"Zr–Cl": 2.548}, "Hirshfeld_charge_e": -0.39, "Hirshfeld_spin": 0.05}], "angles_degrees": {"Cl–Zr–Cl": [88], "Cl–Zr–Cp": [107], "Cp–Zr–Cp": [132]}, "zero_point_energy_eV": 4.662, "atoms_Å": "Zr 0.000 0.000 0.000; C -2.300 0.195 -0.858; C -1.980 -1.191 -0.845; C -0.969 -1.431 -1.823; C -0.685 -0.194 -2.453; C -1.487 0.804 -1.862; H -3.030 0.703 -0.230; H -2.445 -1.942 -0.207; H -0.494 -2.387 -2.045; H 0.096 -0.023 -3.192; H -1.435 1.871 -2.073; C 1.566 -0.559 1.868; C 0.410 -0.074 2.517; C -0.662 -0.955 2.241; C -0.152 -2.012 1.431; C 1.228 -1.771 1.192; H 2.531 -0.055 1.822; H 0.333 0.872 3.051; H -1.692 -0.839 2.580; H -0.716 -2.869 1.065; H 1.906 -2.386 0.602; Cl 2.206 0.483 -1.180; Cl -0.132 2.473 0.604"}}], "notes_on_the_results": {"doubts": ["The singlet of ZrCpCl2⁻ lies too close to its triplet to be sure of its spin.", "The methods disagree on the spin of ZrCp2Cl⁻: the triplet is lower in PBE0-D3(BJ) and r²SCAN-D4, by up to 0.03 eV. The relaxed ZrCp2Cl⁻ is taken as the singlet in every method."]}, "run_times": ["ωB97X-D3(BJ) relaxations of a neutral species, with its vibrations, and its single points in four functionals and with spin–orbit coupling, and its ions at that structure, its Hartree–Fock orbitals and its dipole in small fields, in PySCF, 2 runs (22 to 23 atoms): 2,114 to 2,154 s each on 16 vCPUs (AMD EPYC).", "search over the ions' shapes, conformers and spins, with the learned potential OrbMol-v2, 4 runs (10 to 23 atoms): 28 to 532 s each on 4 vCPUs (AMD EPYC).", "ωB97X-D3(BJ) relaxations of a cation, with its vibrations, and its single points in four functionals and with spin–orbit coupling, in PySCF, 2 runs (22 to 23 atoms): 2,247 to 4,238 s each on 16 vCPUs (AMD EPYC).", "ωB97X-D3(BJ) relaxations of an anion, with its vibrations, and its single points in four functionals and with spin–orbit coupling, in PySCF, 2 runs (22 to 23 atoms): 2,748 s each on 16 vCPUs (AMD EPYC).", "ωB97X-D3(BJ) relaxations of a neutral species, with its vibrations, and its single points in four functionals and with spin–orbit coupling, and its ions at that structure, its Hartree–Fock orbitals and its dipole in small fields, in PySCF (13 atoms): 1,864 s on 8 vCPUs (AMD EPYC).", "ωB97X-D3(BJ) relaxations of a cation, with its vibrations, and its single points in four functionals and with spin–orbit coupling, in PySCF (13 atoms): 973 s on 8 vCPUs (AMD EPYC).", "ωB97X-D3(BJ) relaxations of an anion, with its vibrations, and its single points in four functionals and with spin–orbit coupling, in PySCF (13 atoms): 2,311 s on 8 vCPUs (AMD EPYC).", "ωB97X-D3(BJ) relaxations of a neutral species, with its vibrations, and its single points in four functionals and with spin–orbit coupling, and its ions at that structure, its Hartree–Fock orbitals and its dipole in small fields, in PySCF, 2 runs (1 to 10 atoms): 20 to 519 s each on 4 vCPUs (AMD EPYC).", "ωB97X-D3(BJ) relaxations of a cation, with its vibrations, and its single points in four functionals and with spin–orbit coupling, in PySCF, 2 runs (1 to 10 atoms): 14 to 537 s each on 4 vCPUs (AMD EPYC).", "ωB97X-D3(BJ) relaxations of an anion, with its vibrations, and its single points in four functionals and with spin–orbit coupling, in PySCF, 2 runs (1 to 10 atoms): 13 to 441 s each on 4 vCPUs (AMD EPYC)."]}